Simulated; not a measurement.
{"formula": "NaCeSe4", "space_group": "P4/nbm", "property": "orbital make-up of the electronic states", "method": {"name": "r²SCAN+rVV10, with Löwdin's projections of the states", "program": "our DFT code", "known_error": "In our tests on 61 crystals, our DFT code and VASP agreed within 0.05 eV on a centre and 1 point on a share nine times in ten, but another choice of orbitals often changes a share by 10 to 60% of itself, and typically moves a centre by 0.1 eV, or by 0.3 for an early metal's d and 0.7 for a metal's p."}, "notes": ["Our DFT code projects the states on free atoms' orbitals, made orthogonal by Löwdin's method, and our own script averages over energy, so counts and shares are approximate.", "A shell's centre is the mean energy of the middle 80% of its filled states, over all its element's atoms, and its marks are the means around their 10% and 90% points. Its count includes its share of the bonds, so a formally empty shell has one too.", "Energies are from the valence-band top, and states are counted down to −12 eV, or −17 for Ce 5d and Se 4p. A shell may have gaps between its marks, so its centre is a mean and needn't be a level. Weight in a distant band can pull a mark far out, and the centre too.", "The shares of the highest filled and the lowest empty state are means over any states that are degenerate with them. Those within 0.3 eV can differ, since a flatter band nearby can outweigh that state.", "The rest of the states lies in shells that aren't named, such as most elements' outer s, or in no orbital, as between the atoms. Most metals' empty p shells aren't projected on, so their neighbours' counts and shares take in part of that weight.", "The d shell of Ce is wide enough to take in part of the neighbours' states, so its weight in the filled states can be too high.", "These states are calculated without spin–orbit coupling, which would split Ce 4f and Se 4p.", "The remaining notes are on the crystal's structure and ground state.", "r²SCAN leaves the 4f electron of trivalent Ce at the Fermi level, which can make an insulator a metal. A partly filled 4f shell has several states in r²SCAN, and a calculation can end in one that is up to 0.1 eV per atom above the lowest.", "Beside the open 4f shell of trivalent Ce, Eu or Yb, the gap in r²SCAN+rVV10 usually opens at the 4f levels, and was 4 to 8 times too narrow in our tests on five oxides.", "r²SCAN+rVV10 can choose the wrong magnetic order, or give one to a crystal that really has none."], "caution": "The crystal's structure or ground state is in some doubt; see the notes after the results.", "structure": {"origin_choice": 2, "cell": {"a": 6.307, "c": 7.57}, "sites": [["Na", "2a", 0.25, 0.25, 0], ["Ce", "2b", 0.25, 0.25, 0.5], ["Se", "8m", 0.1156, 0.8844, 0.2592]], "relaxed_in": "r²SCAN+rVV10", "starting_structure": "a guess, made by putting other elements into another crystal's structure, and relaxing or resizing it with learned potentials"}, "values": {"filled_shells": {"Ce 5d": {"electrons_per_atom": 1.9, "centre_eV": null, "lower_mark_eV": null, "upper_mark_eV": -1.5}, "Ce 4f": {"electrons_per_atom": 1.2, "centre_eV": -0.38, "lower_mark_eV": -2.1, "upper_mark_eV": -0.1}, "Se 4p": {"electrons_per_atom": 4.4, "centre_eV": -3.28, "lower_mark_eV": -5.6, "upper_mark_eV": -1.4}}, "shares_within_0.3_eV_of_the_valence_band_top_percent": {"Ce 4f": 90, "Se 4p": 6, "Ce 5d": 2, "the rest": 1}, "shares_within_0.3_eV_of_the_conduction_band_bottom_percent": {"Ce 4f": 64, "Se 4p": 22, "Ce 5d": 8, "the rest": 6}, "shares_of_the_highest_filled_state_percent": {"Ce 4f": 83, "Se 4p": 11, "Ce 5d": 6}, "shares_of_the_lowest_empty_state_percent": {"Se 4p": 41, "Ce 5d": 22, "Ce 4f": 21, "the rest": 16}, "other_spins_edge_below_the_valence_band_top_eV": 0.45, "other_spins_edge_above_the_conduction_band_bottom_eV": 0.13, "top_and_bottom_have_opposite_spins": false}, "ground_state": {"method": "r²SCAN+rVV10", "program": "our DFT code", "energy_above_hull_meV_per_atom": 20, "magnetic_order": "ferromagnetic", "kind_of_order_is_decided_in_this_method": false}, "notes_on_the_results": {"notes": ["Part of Ce 5d lies far down, among the s bands, which pull its lower mark down to −12.1 eV, and can pull its centre too, which comes out at −3.92 eV, so neither is given as a value.", "The remaining notes are on the crystal's structure and ground state.", "The magnetic order is undecided, since the states that were compared may fill their orbitals differently.", "An earlier run with moments ended about 28 meV per atom below the ground state that is given, in a state of the electrons that the final runs didn't find again. So the crystal's energy is probably too high by about that, and the differences between its magnetic orders are in doubt."]}, "run_times": {"this_property": ["Our DFT code, r²SCAN+rVV10 single point with density of states, 2 runs (12 atoms, 648-point k-mesh for the density of states, spin-polarised): 33 s (100 k-points) and 1.8 min (294 k-points) on 16 vCPUs."]}}